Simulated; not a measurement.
{"material": "amorphous SiO₂/largely crystalline HfO₂ with an oxide layer of 50% La and 50% Mg", "family": "dipole layers between amorphous silica and largely crystalline hafnia", "design": {"dopant": "La", "codopant": "Mg", "share": 50}, "added_cations_1e14_per_cm2": {"La": 3.63, "Mg": 3.63}, "method": "Learned potentials made this structure. NEP89 quenched the two films, and PET-MAD relaxed them, and then, with every mass set to 25 u, melted the middle of the stack at 5000 K, held it at 3200 K for 4.5 ps, cooled it to 1400 K in 9 ps and then to 100 K, and relaxed it. r²SCAN at 500 eV (PAW, Γ point, dipole correction) then relaxed it for up to 12 steps, towards 0.12 eV/Å. Atoms tagged 0 stayed where the potentials put them, and those tagged 2 moved as one body. The undoped stacks' and crystalline oxides' values were calculated beforehand in the DFT code, with the same PAW files. A threshold shift is the vacuum step of a blank, which is the same stack with a layer of HfO₂, less this stack's.", "check_against_measurements": "This method missed its check: for six elements, differences between mean shifts were 0.32 V off, where 0.25 was allowed and predicting no change gives 0.44. That supports a large change's direction, and not its size. The other quantities are unchecked.", "limits": "There is no silicon channel, gate metal or fixed charge, and the layer was put at the interface by hand. The potentials have no explicit long-range electrostatics. PET-MAD's energies favour large dipoles more than r²SCAN's do, so it probably exaggerates differences between layers. The slab's free faces can set its gap. The melt's height is fixed by an assumed volume for each oxide, which the added thickness mostly repeats.", "note": "This is one small glass. Its step scatters from glass to glass by 0.6 to 1.2 V, depending on the layer, so only the mean of many is a prediction. A state's shares are as the DFT code divides it among the atoms, and another division would give other shares.", "zero_of_the_shifts": "The blank only adds HfO₂ to HfO₂, which should shift nothing, yet its vacuum step lies 0.26 ± 0.05 V from that of the stack with no layer, for an unknown cause. So the zero of these shifts is unsure by about that much, and those from the blank were mostly more negative than the measured ones.", "threshold_shift_of_all_cells_V": {"mean": -0.512, "standard_error": 0.077, "cells": 128, "mean_from_the_stack_with_no_layer": -0.247}, "r2SCAN": {"vacuum_step_hafnia_less_silica_eV": -1.966, "slab_gap_eV": 3.748, "highest_filled_state_shares": {"O": 0.95, "Si": 0.03, "Hf": 0.0, "Mg": 0.02, "La": 0.01}, "lowest_empty_state_shares": {"O": 0.4, "Si": 0.0, "Hf": 0.6, "Mg": 0.0, "La": 0.0}, "threshold_shift_V": 0.6, "largest_force_left_eV_per_angstrom": 0.06, "dopants": {"La": {"effective_coordination_number": 4.84, "oxygen_bond_angstrom": 2.42, "share_of_its_oxygens_on_Si": 0.67, "share_of_its_oxygens_on_Hf": 0.33}, "Mg": {"effective_coordination_number": 4.41, "oxygen_bond_angstrom": 2.014, "share_of_its_oxygens_on_Si": 0.59, "share_of_its_oxygens_on_Hf": 0.41}}, "Si_O_Si_bridges": 40, "oxygens_on_one_Si": 16, "O_O_bonds": 0}, "structure_from_the_learned_potentials": {"cell_angstrom": [10.5, 10.5, 29.0], "elements": "O O O O O Si Si O Si Si Si Si O O O O O O Si O O O Si O Si Si O Si Si O O O O O O Si O O O O Si O O O O Si Si Si O O O Si Si Si O O O O O O O Si O O O Si O O Si Si O O Hf O O O Hf Hf O O O O Hf O O Hf O O Hf O Hf O O O Hf O O O O O Hf Hf O O O O O O O Hf O O O O O O O Hf Hf Hf Hf O O O O O Hf O O Hf Hf O O Hf Hf O O Hf Hf O Hf Hf O O O Mg Mg O La La O O O Mg O La O La O Mg O O", "tags": "000111011101001011000011101100111010001100010100101011000010011110001111122112112121112111222211122221122222211211121122211122222212112112111221111111111111111111", "positions_angstrom": [[0.65, 7.372, 8.793], [7.923, 1.244, 9.022], [8.606, 9.774, 6.009], [2.423, 2.936, 13.43], [2.187, 6.063, 11.432], [8.216, 6.516, 10.03], [7.054, 9.508, 6.452], [3.247, 10.231, 10.894], [7.94, 2.864, 9.401], [6.07, 4.758, 11.071], [3.577, 5.791, 7.384], [5.343, 8.814, 13.575], [9.646, 9.429, 8.317], [1.666, 3.479, 5.457], [9.02, 7.899, 10.335], [0.365, 2.667, 7.555], [0.528, 3.882, 11.915], [1.096, 4.744, 14.867], [6.63, 6.561, 7.187], [2.725, 1.775, 7.078], [2.504, 6.864, 6.785], [7.392, 6.573, 8.632], [1.833, 2.898, 11.908], [1.363, 1.381, 11.546], [8.65, 8.349, 15.498], [6.426, 0.661, 8.759], [5.576, 0.545, 10.082], [9.518, 4.238, 11.455], [10.016, 9.482, 6.748], [9.395, 3.806, 5.684], [8.983, 2.929, 10.653], [9.384, 5.39, 10.277], [5.499, 9.388, 12.057], [0.58, 0.2, 6.565], [6.02, 7.372, 13.85], [1.262, 1.297, 7.568], [8.175, 3.65, 7.997], [7.003, 2.709, 5.758], [6.616, 3.636, 10.011], [4.668, 5.354, 10.617], [0.353, 3.848, 6.408], [1.536, 0.612, 8.997], [5.041, 6.431, 7.476], [5.701, 9.966, 14.651], [3.737, 4.37, 6.638], [2.912, 8.443, 15.035], [5.783, 1.675, 6.067], [3.136, 2.977, 6.073], [8.971, 4.855, 12.859], [4.432, 2.27, 5.34], [6.143, 4.29, 12.59], [7.929, 3.869, 6.411], [3.066, 5.167, 10.427], [1.74, 0.154, 10.533], [6.676, 9.743, 8.024], [6.801, 7.912, 6.282], [5.627, 1.62, 7.702], [6.175, 0.134, 5.625], [3.016, 9.924, 15.739], [0.434, 5.36, 7.025], [0.163, 8.031, 6.332], [10.287, 8.551, 9.528], [0.682, 9.38, 10.623], [8.878, 9.873, 14.931], [8.938, 7.052, 14.541], [0.928, 6.899, 7.238], [2.892, 5.455, 8.815], [7.207, 5.324, 6.3], [4.748, 0.196, 11.431], [2.459, 3.85, 14.85], [2.792, 3.56, 10.778], [3.822, 4.728, 14.675], [10.233, 2.409, 18.184], [1.507, 0.066, 21.647], [10.251, 8.172, 23.657], [3.293, 9.132, 19.764], [6.686, 7.557, 18.189], [3.254, 1.483, 22.131], [9.969, 2.029, 16.127], [10.245, 1.204, 19.945], [6.756, 0.113, 23.602], [1.43, 1.015, 17.925], [10.252, 6.732, 22.134], [4.954, 0.998, 17.821], [3.232, 3.878, 19.66], [8.483, 5.032, 19.542], [5.003, 7.846, 21.843], [1.61, 8.847, 17.967], [1.564, 10.266, 19.516], [3.566, 7.378, 16.093], [5.004, 9.319, 23.232], [8.514, 5.318, 21.648], [3.253, 0.114, 23.603], [8.5, 7.844, 21.846], [3.175, 2.502, 18.056], [3.254, 1.173, 19.857], [8.403, 0.946, 17.928], [6.75, 8.172, 23.66], [5.003, 2.597, 21.84], [6.755, 5.362, 23.603], [5.004, 4.069, 23.231], [1.47, 4.952, 19.553], [7.284, 8.211, 16.405], [10.256, 5.363, 23.607], [3.254, 5.364, 23.605], [3.254, 8.174, 23.658], [8.514, 0.066, 21.648], [1.506, 5.316, 21.648], [10.256, 0.112, 23.605], [10.452, 7.567, 18.315], [10.181, 3.899, 19.74], [8.504, 2.595, 21.845], [1.532, 6.313, 18.046], [10.127, 9.174, 19.527], [8.571, 6.456, 18.05], [1.503, 7.844, 21.847], [6.818, 5.026, 15.126], [3.29, 7.614, 18.239], [3.252, 6.734, 22.132], [6.751, 6.733, 22.134], [1.504, 9.319, 23.233], [4.98, 8.872, 17.933], [6.758, 3.891, 19.644], [1.396, 3.565, 17.991], [5.008, 0.07, 21.647], [10.255, 2.922, 23.655], [8.504, 9.318, 23.232], [6.752, 2.923, 23.656], [1.506, 2.595, 21.843], [1.506, 4.068, 23.232], [8.496, 10.405, 19.613], [3.256, 2.922, 23.657], [5.085, 6.297, 17.951], [5.001, 4.967, 19.511], [6.753, 1.485, 22.132], [10.279, 6.417, 20.032], [6.753, 6.42, 19.985], [8.507, 4.068, 23.232], [4.985, 10.302, 19.501], [6.689, 1.19, 19.922], [6.669, 2.443, 18.076], [10.255, 1.481, 22.131], [5.005, 5.319, 21.646], [3.314, 6.422, 19.943], [4.957, 3.554, 17.901], [8.263, 0.943, 15.885], [4.888, 10.116, 16.348], [2.891, 2.715, 15.976], [0.802, 6.404, 13.216], [5.296, 2.825, 14.154], [6.866, 2.253, 16.024], [6.945, 9.135, 19.45], [7.082, 6.121, 11.139], [7.319, 6.007, 13.348], [4.736, 1.435, 12.434], [8.838, 4.498, 15.601], [1.356, 8.219, 14.649], [0.74, 10.39, 15.839], [3.73, 8.409, 13.656], [5.078, 6.153, 15.233], [8.502, 3.649, 17.857], [9.853, 8.429, 16.641]]}, "structure_after_r2SCAN": {"cell_angstrom": [10.5, 10.5, 29.0], "elements": "O O O O O Si Si O Si Si Si Si O O O O O O Si O O O Si O Si Si O Si Si O O O O O O Si O O O O Si O O O O Si Si Si O O O Si Si Si O O O O O O O Si O O O Si O O Si Si O O Hf O O O Hf Hf O O O O Hf O O Hf O O Hf O Hf O O O Hf O O O O O Hf Hf O O O O O O O Hf O O O O O O O Hf Hf Hf Hf O O O O O Hf O O Hf Hf O O Hf Hf O O Hf Hf O Hf Hf O O O Mg Mg O La La O O O Mg O La O La O Mg O O", "tags": "000111011101001011000011101100111010001100010100101011000010011110001111122112112121112111222211122221122222211211121122211122222212112112111221111111111111111111", "positions_angstrom": [[0.65, 7.372, 8.793], [7.923, 1.244, 9.022], [8.606, 9.774, 6.009], [2.442, 2.893, 13.268], [2.191, 5.972, 11.406], [8.211, 6.475, 10.021], [7.054, 9.508, 6.452], [3.238, 10.074, 10.789], [7.923, 2.844, 9.367], [6.054, 4.697, 11.036], [3.577, 5.791, 7.384], [5.375, 8.665, 13.369], [9.646, 9.429, 8.317], [1.666, 3.479, 5.457], [9.012, 7.854, 10.332], [0.365, 2.667, 7.555], [0.54, 3.817, 11.788], [1.024, 4.574, 14.756], [6.63, 6.561, 7.187], [2.725, 1.775, 7.078], [2.504, 6.864, 6.785], [7.392, 6.573, 8.632], [1.845, 2.838, 11.77], [1.385, 1.308, 11.492], [8.629, 8.169, 15.183], [6.426, 0.661, 8.759], [5.55, 0.568, 10.058], [9.514, 4.135, 11.381], [10.016, 9.482, 6.748], [9.395, 3.806, 5.684], [8.984, 2.847, 10.592], [9.386, 5.35, 10.273], [5.574, 9.249, 11.86], [0.58, 0.2, 6.565], [5.948, 7.196, 13.699], [1.262, 1.297, 7.568], [8.175, 3.65, 7.997], [7.003, 2.709, 5.758], [6.597, 3.596, 9.967], [4.668, 5.327, 10.6], [0.353, 3.848, 6.408], [1.536, 0.612, 8.997], [5.041, 6.431, 7.476], [5.787, 9.798, 14.452], [3.737, 4.37, 6.638], [2.892, 8.332, 14.727], [5.783, 1.675, 6.067], [3.136, 2.977, 6.073], [8.921, 4.622, 12.8], [4.432, 2.27, 5.34], [6.103, 4.171, 12.533], [7.929, 3.869, 6.411], [3.079, 5.112, 10.391], [1.745, 0.074, 10.491], [6.676, 9.743, 8.024], [6.801, 7.912, 6.282], [5.627, 1.62, 7.702], [6.175, 0.134, 5.625], [2.984, 9.781, 15.482], [0.434, 5.36, 7.025], [0.163, 8.031, 6.332], [10.262, 8.531, 9.519], [0.652, 9.349, 10.613], [8.871, 9.675, 14.602], [8.885, 6.917, 14.181], [0.928, 6.899, 7.238], [2.892, 5.455, 8.815], [7.207, 5.324, 6.3], [4.724, 0.043, 11.339], [2.404, 3.718, 14.719], [2.807, 3.489, 10.646], [3.772, 4.582, 14.638], [10.168, 2.122, 17.898], [1.439, -0.262, 21.3], [10.183, 7.844, 23.31], [3.24, 8.834, 19.432], [6.644, 7.28, 17.84], [3.186, 1.155, 21.783], [9.889, 1.786, 15.834], [10.16, 0.895, 19.62], [6.688, -0.215, 23.255], [1.349, 0.738, 17.623], [10.184, 6.404, 21.786], [4.905, 0.74, 17.538], [3.173, 3.592, 19.346], [8.428, 4.747, 19.202], [4.935, 7.518, 21.496], [1.556, 8.563, 17.646], [1.497, 9.959, 19.177], [3.487, 7.226, 15.769], [4.936, 8.991, 22.885], [8.447, 4.99, 21.301], [3.186, -0.214, 23.256], [8.432, 7.516, 21.499], [3.116, 2.218, 17.778], [3.182, 0.863, 19.54], [8.318, 0.646, 17.592], [6.682, 7.844, 23.313], [4.935, 2.269, 21.493], [6.687, 5.034, 23.255], [4.936, 3.741, 22.884], [1.407, 4.67, 19.21], [7.299, 8.047, 16.136], [10.188, 5.035, 23.26], [3.186, 5.036, 23.258], [3.186, 7.846, 23.311], [8.447, -0.262, 21.301], [1.438, 4.988, 21.301], [10.188, -0.216, 23.258], [10.398, 7.279, 17.955], [10.12, 3.606, 19.44], [8.436, 2.267, 21.498], [1.484, 6.03, 17.703], [10.051, 8.872, 19.165], [8.537, 6.173, 17.702], [1.435, 7.516, 21.5], [6.816, 4.927, 15.048], [3.225, 7.35, 17.894], [3.184, 6.406, 21.785], [6.683, 6.405, 21.786], [1.436, 8.991, 22.886], [4.936, 8.597, 17.608], [6.686, 3.611, 19.336], [1.322, 3.278, 17.7], [4.94, -0.258, 21.3], [10.188, 2.594, 23.308], [8.436, 8.99, 22.885], [6.684, 2.595, 23.309], [1.438, 2.267, 21.496], [1.438, 3.74, 22.885], [8.428, 10.096, 19.266], [3.188, 2.594, 23.31], [5.036, 6.026, 17.549], [4.937, 4.698, 19.145], [6.685, 1.157, 21.785], [10.223, 6.121, 19.684], [6.681, 6.127, 19.625], [8.439, 3.74, 22.885], [4.935, 9.995, 19.175], [6.637, 0.889, 19.605], [6.612, 2.172, 17.794], [10.187, 1.153, 21.784], [4.937, 4.991, 21.299], [3.271, 6.128, 19.592], [4.895, 3.28, 17.588], [8.148, 0.685, 15.55], [4.851, 9.898, 16.074], [2.817, 2.481, 15.742], [0.695, 6.257, 13.069], [5.195, 2.652, 14.034], [6.817, 2.052, 15.745], [6.882, 8.829, 19.134], [7.089, 6.037, 11.126], [7.293, 5.874, 13.267], [4.619, 1.216, 12.409], [8.804, 4.186, 15.34], [1.343, 8.122, 14.32], [0.68, 10.218, 15.49], [3.742, 8.385, 13.378], [5.046, 5.976, 15.114], [8.443, 3.349, 17.596], [9.86, 8.178, 16.283]]}, "run_times": ["melt and quench of 2 cells with the learned potential PET-MAD, 64 runs (162 atoms): 2,331 to 4,431 s each on 4 vCPUs (AMD EPYC, Intel Xeon).", "r²SCAN relaxation, 128 runs (162 atoms): 132 to 919 s each on 16 vCPUs (AMD EPYC, Intel Xeon).", "HSE06 single point, 4 runs (162 atoms): 407 to 680 s each on 16 vCPUs (AMD EPYC, Intel Xeon)."]}